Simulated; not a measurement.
{"formula": "Tl2NpPu2S6", "space_group": "C2/m", "property": "magnetic ground state among collinear orders", "method": {"name": "r²SCAN+rVV10", "program": "dft", "known_error": "On compounds of Ce, Yb and the actinides in our tests, it told rightly whether a magnet has a net moment or is an antiferromagnet in 29 of 41, and gave moments to 30 of 43 that have no magnetic order."}, "notes": ["The moments are spins alone, and a site's is that within a sphere whose radius is about 0.4 of its atom's shortest bond.", "A label such as S1 counts that element's sites, in the structure's order.", "A partly filled 5f shell has several states in r²SCAN, and a calculation can end in one that is up to 0.1 eV per atom above the lowest, with another gap and another ranking of the magnetic orders.", "The moments on neptunium and plutonium are the spins alone, without the orbital moment, which opposes the spin and is usually as large or larger. The real moments on neptunium and plutonium, and their order, may be quite different, or they may vanish. With five 5f electrons plutonium's real moment is about 1 μB at most, and with six it is zero, so a larger spin here doesn't mean a larger real moment."], "caution": "Some of these results are doubtful; see the notes after them.", "structure": {"cell": {"a": 7.09, "b": 12.168, "c": 7.722, "beta": 108.01}, "sites": [["Tl", "4g", 0, 0.1691, 0], ["Np", "2c", 0, 0, 0.5], ["Pu", "4h", 0, 0.3338, 0.5], ["S", "4i", 0.255, 0, 0.3022], ["S", "8j", 0.2284, 0.1638, 0.6967]], "relaxed_in": "r²SCAN+rVV10", "starting_structure": "a calculated one from the Alexandria database"}, "values": {"magnetic_order": "ferromagnetic", "kind_of_order_is_decided_in_this_method": false, "net_moment_μB_per_formula_unit": 13.0, "magnetisation_T": 0.48, "site_moments_μB": {"Np": 3.07, "Pu": 4.68, "S1": -0.08, "S2": -0.08}, "list_of_orders": [{"order": "spins opposed in all of the Pu–Pu pairs at 4.04 Å, none of the Np–Pu pairs at 4.06 Å, half at 4.08 Å and half at 7.70 Å", "energy_meV_per_magnetic_atom": -27}, {"order": "spins opposed in none of the Pu–Pu pairs at 4.04 Å, all of the Np–Pu pairs at 4.06 Å, none at 4.08 Å and none at 7.70 Å", "energy_meV_per_magnetic_atom": -26}, {"order": "spins opposed in none of the Pu–Pu pairs at 4.04 Å, none of the Np–Pu pairs at 4.06 Å, all at 4.08 Å and all at 7.70 Å", "energy_meV_per_magnetic_atom": -20}, {"order": "parallel spins", "energy_meV_per_magnetic_atom": 0}, {"order": "Np opposed to Pu (spins opposed in none of the Pu–Pu pairs at 4.04 Å, all of the Np–Pu pairs at 4.06 Å, all at 4.08 Å and all at 7.70 Å)", "energy_meV_per_magnetic_atom": 69}]}, "ground_state": {"method": "r²SCAN+rVV10", "program": "dft", "energy_above_hull_meV_per_atom": 46}, "notes_on_the_results": {"notes": ["By their coarse meshes of k-points, the list's energies can be several meV off.", "The magnetic order is undecided, since the states that were compared may fill their orbitals differently. The values are for the one that ends lowest.", "This is the lowest state found from 12 collinear starts. The list's distances and energies, per Np or Pu atom, are from rougher runs with fewer k-points, on the structure relaxed from parallel spins. With the two compared states relaxed and with the full k-points, the best other state (spins opposed in all of the Pu–Pu pairs at 4.04 Å, all of Np–Pu at 4.06 Å, half at 4.08 Å and half at 7.70 Å) lies 27 meV per Np or Pu atom higher. The list leaves out further states, from −18.8 up.", "The rougher runs and the final ones disagree by far more than their k-points explain, so they probably reached different fillings of the orbitals. So the differences from parallel spins in the list aren't couplings of the spins, and the order is in doubt.", "r²SCAN puts the filled 5f levels of neptunium and plutonium too high and the empty ones too low, so the real gap may be much wider than r²SCAN's. The ground state leaves out spin–orbit coupling, which may narrow or close its gap.", "Its bands and formation energy have no values with spin–orbit coupling, since the further runs for that didn't find the crystal's gap again, even without the coupling.", "The sizes of their spin moments in μB with the coupling, and in brackets without it, are: Np 2.92 (3.06), Pu 4.48 (4.68), net 12.55 (13.00) per formula unit."]}}